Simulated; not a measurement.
{"formula": "SrCoHf2N4", "space_group": "Cmcm", "property": "relaxed structure and formation energy", "method": {"name": "r²SCAN", "program": "dft", "known_error": "On compounds other than oxides and halides in our tests, it missed measured formation enthalpies by 0.06 eV per atom and volumes by 1.6% on average. Its competing phases and elements may have used any of our builds. Put on one zero, their energies agreed within 0.13 meV per atom in nine of ten, but about one magnetic run in fifty ended in another state."}, "notes": ["A learned potential took the relaxation's first steps, and DFT finished it. No distortion of lower symmetry was looked for, except any that an order of spins or orbitals brings, so the crystal may be unstable against one.", "The values with spin–orbit coupling rest on a further run, with no atom moved and the spins started along c. All the others leave it out.", "The hull is built from a list of measured and predicted phases of these elements, in the same method. Most of those were relaxed by a learned potential and then loosely by DFT, which in a few left the potential's cell as it was.", "In our tests the cohesive energies of 22 transition metals missed by 0.4 eV per atom on average, and a compound carries its elements' errors in proportion.", "A label such as N1 counts that element's sites, in the structure's order.", "Our list of phases has no other structure of this formula, so none was compared.", "Its gap is called direct or indirect in the zone of the magnetic cell, which is twice as large as the crystal's primitive cell and folds its bands.", "r²SCAN can choose the wrong magnetic order, or give one to a crystal that really has none."], "caution": "Some of these results are doubtful; see the notes after them.", "values": {"formation_energy_eV_per_atom": -1.384, "energy_above_hull_meV_per_atom": 0, "cohesive_energy_eV_per_atom": 6.18, "band_gap_eV": 0.5, "gap_is_direct": false, "least_direct_gap_eV": 0.57, "density_g_per_cm3": 9.13, "volume_Å3_per_atom": 12.72, "magnetic_order": "antiferromagnetic", "kind_of_order_is_decided_in_this_method": true, "net_moment_μB_per_formula_unit": 0.0, "formation_energy_with_spin_orbit_eV_per_atom": -1.381, "band_gap_with_spin_orbit_eV": 0.5, "dimensions_of_bonding": 3, "is_polar": false, "nearest_neighbours_Å": {"Co–N": 1.92, "Hf–N": 2.12, "Sr–N": 2.55}, "neighbours": {"Sr": "8 N (2 at 2.55, 4 at 2.77 and 2 at 3.03 Å) and 1 Co at 2.96 Å [1 more N at 3.59 Å]", "Co": "4 N (2 at 1.92 and 2 at 1.93 Å) and 4 Hf at 2.79 Å [CoN₄ tetrahedron, angles 106 to 117°]", "Hf": "6 N at 2.12 to 2.33 Å, 2 Co at 2.79 Å and 5 Hf (1 at 3.19, 2 at 3.25 and 2 at 3.27 Å) [HfN₆ octahedron, uneven bonds, angles 83 to 99°]", "N1": "4 Hf at 2.28 Å and 2 Sr at 3.03 Å", "N2": "2 Co at 1.92 Å (117° apart), 2 Hf at 2.33 Å and 2 Sr at 2.55 Å", "N3": "1 Co at 1.93 Å, 3 Hf (1 at 2.12 and 2 at 2.23 Å) and 2 Sr at 2.77 Å"}, "shortest_distances_of_other_pairs_Å": {"Sr–Sr": 3.27, "Co–Co": 3.27, "Sr–Hf": 3.68}, "lowest_mixture_of_other_formulas": [{"formula": "SrHf4N6", "space_group": "Cmcm", "share_of_atoms": 0.688, "formation_energy_eV_per_atom": -1.823, "structure_is_from": "Alexandria"}, {"formula": "SrN2", "space_group": "I4/mmm", "share_of_atoms": 0.188, "formation_energy_eV_per_atom": -0.654, "structure_is_from": "the Materials Project"}, {"formula": "Co", "share_of_atoms": 0.125}], "energy_above_that_mixture_meV_per_atom": -8}, "structure": {"cell": {"a": 3.269, "b": 11.086, "c": 11.231}, "sites": [["Sr", "4c", 0, 0.1021, 0.25], ["Co", "4c", 0, 0.8352, 0.25], ["Hf", "8f", 0, 0.3658, 0.0509], ["N", "4a", 0, 0, 0], ["N", "4c", 0, 0.4261, 0.25], ["N", "8f", 0, 0.2591, 0.6053]], "relaxed_in": "r²SCAN", "before_relaxation": {"source": "a calculated one from the Alexandria database", "space_group": "Cmcm", "cell": {"a": 3.258, "b": 11.122, "c": 11.235}, "sites": [["Sr", "4c", 0, 0.1021, 0.25], ["Co", "4c", 0, 0.8342, 0.25], ["Hf", "8f", 0, 0.3658, 0.0507], ["N", "4a", 0, 0, 0], ["N", "4c", 0, 0.4207, 0.25], ["N", "8f", 0, 0.2596, 0.6066]]}}, "notes_on_the_results": {"notes": ["Through its 8 N, Sr shares faces with 2 Sr, edges with 3 Co and 10 Hf, and corners with 2 Sr, 2 Co and 4 Hf. Through its 4 N, Co shares edges with 3 Sr and 4 Hf, and corners with 2 Sr, 2 Co (Co–N–Co 117°) and 2 Hf. Through its 6 N, Hf shares edges with 5 Sr, 2 Co and 5 Hf, and corners with 2 Sr, 1 Co and 3 Hf (Hf–N–Hf 147 to 180°).", "The formation energy is relative to fcc Sr (ferromagnetic in r²SCAN, unlike the real metal; the moments lower that metal by about 8 meV per Sr atom), ferromagnetic fcc Co (lower in r²SCAN than its usual form), hcp Hf and N₂ molecules.", "In its magnetic order, a distortion strains the crystal by up to 0.2% and shifts atoms by up to 0.02 Å, which is averaged out in the structure that is given. Before that averaging, Co has 4 N (1 at 1.90, 2 at 1.93 and 1 at 1.94 Å).", "Without a U, the gap in r²SCAN of a compound with moments on an open d shell can be several times too narrow."]}, "run_times": {"relaxation_and_ground_state": ["The learned potential PET-OMat, first guess at the structure, which DFT may not use (16 atoms): 9 s on 4 vCPUs (AMD EPYC).", "r²SCAN single point, 2 runs (16 atoms): 23 s (240 k-points, light settings) and 27 s (48 k-points, spin-polarised) on 4 vCPUs (Intel Xeon).", "r²SCAN single point, 19 runs (spin-polarised): from 9 s (16 atoms, 240 k-points, light settings) to 2.4 min (32 atoms, 150 k-points, light settings) on 16 vCPUs, summing to 14 min.", "r²SCAN relaxation, 2 runs (spin-polarised): 35 s (16 atoms, 192 k-points, 7 steps) and 55 s (32 atoms, 48 k-points, 6 steps) on 16 vCPUs (AMD EPYC).", "r²SCAN single point with band energies, 3 runs (32 atoms, spin-polarised): from 20 s (40 k-points, bands at 14 k-points) to 84 s (100 k-points, bands at 115 k-points) on 16 vCPUs (AMD EPYC), summing to 2.5 min.", "r²SCAN+SOC single point with band energies (32 atoms, 40 k-points, bands at 14 k-points): 95 s on 16 vCPUs (AMD EPYC).", "Together these used 5.3 vCPU-hours."]}}